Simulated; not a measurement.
{"material": "amorphous P₂Si₂O₉ on Ge₇Sn", "family": "amorphous insulators on silicon, germanium and other cubic channels", "design": {"channel": "Ge7Sn", "host": "Si", "guest": "P", "share": 0.5, "nitrogen": 0}, "what": "one periodic stack of amorphous P₂Si₂O₉ and Ge₇Sn(001), with two interfaces", "formula": "Sn12Ge76O115P22Si22", "method": "A stack is periodic, with two abrupt interfaces on Ge₇Sn(001), and has no native oxide, interlayer, hydrogen or fixed charge. The insulator has just enough extra anions to take the electrons of the faces' cut bonds. The channel is an unstrained, ordered cell of eight atoms, and not a random alloy. The insulator was melted and quenched between the faces by the learned potential PET-MAD, with every mass set to 25 u, under restraints that keep the channel whole, its back bonds free of anions, the anions apart and the film unpolarised. Then r²SCAN relaxed it for up to about eight steps at one k-point, with the channel's inner planes held, and lined up the two sides by the potentials at their atoms. The insulator's edges are medians over 6 cells of the glass alone, which PET-MAD quenched and r²SCAN relaxed. They are from PBE0 with 1/ε∞ of exact exchange, in one snapshot of PET-MAD's zero-point and 300 K vibrations. The channel's edges are HSE06's at r²SCAN's lattice, with the valence edge raised as spin–orbit coupling raises r²SCAN's. The code is our DFT code, but for the channel's lattice and spin–orbit shift and the glass's ε∞, which are VASP's.", "check_against_measurements": {"summary": "This method failed its check, against internal photoemission from one group on 12 channels and photoemission from seven groups on silicon. Between channels, a change in the insulator's conduction edge over the channel's valence edge was 0.68 eV off (root mean square), where 0.5 was allowed and predicting no change gives 0.70. A change of insulator was 0.69 eV off for electrons, against 0.64, and 0.87 for holes, against 0.92. Without silica, both were about twice as far off as predicting no change. Against internal photoemission, the conduction edges of insulators other than silica lay 0.5 eV too low on silicon, on average, and 0.5 eV too high on germanium. Barriers for holes were 0.7 eV too high on average, and Al₂O₃'s and HfO₂'s on silicon 0.9 to 2.3 eV too high. Nine of the alloy channels weren't compared, SiGe among them. The channel's gap, which the barrier for electrons subtracts, is unchecked, as are the density, the permittivity and the bonds.", "properties": {}}, "caveats": ["The potential feels no long-range field, and it sets where the ions near the interface end up, and so the interface's dipole. Melting eight pairs again in r²SCAN moved their mean barriers by up to 0.7 eV, and the standard errors leave that out.", "A stack has a gap if r²SCAN gives it over 0.3 eV at its one k-point. The others are averaged in, and the mean is unsound if they are the majority.", "By our own rule, a cell is partly crystallised if its cations' strongest Bragg peak is over half a perfect crystal's. Glassy ones have 0.15 to 0.4 of it, and some lie between.", "The hybrid's gaps of these glasses can miss those of real films by about 2 eV either way. Silica's is 9.9 eV against a measured 8.9 (Afanas'ev and Stesmans, 2000)."], "caution": "Some of these results are doubtful; see the notes after them.", "this_stack": {"electron_barrier_ev": null, "hole_barrier_ev": null, "r2scan_gap_at_one_k_point_ev": 0.164}, "mean_of_all_stacks": {"electron_barrier_ev": null, "hole_barrier_ev": null, "percent_with_a_gap": 40.0}, "partly_crystallised": false, "strongest_bragg_peak_of_the_cations": 0.239, "mean_atom_of_the_channel_faces": {"bonds_to_insulator_anions": 2.188, "bonds_to_insulator_cations": 0.0, "bonds_along_the_face": 0.0, "share_with_under_four_bonds": 0.062}, "largest_force_left_ev_angstrom": 0.254, "quench_ps": 13.8, "structure_from_learned_potential": {"lattice_angstrom": [[11.592, 0.0, 0.0], [0.0, 11.592, 0.0], [0.0, 0.0, 33.542]], "sites_fractional": [["Ge", 0.0355, 0.9884, 0.4406], ["Ge", 0.2949, 0.3116, 0.4295], ["Ge", 0.9986, 0.4712, 0.4283], ["Ge", 0.252, 0.7582, 0.4285], ["Ge", 0.4792, 0.9461, 0.4427], ["Ge", 0.7948, 0.28, 0.4229], ["Ge", 0.5561, 0.4635, 0.4444], ["Ge", 0.7029, 0.7136, 0.4316], ["Ge", 0.1341, 0.3691, 0.3854], ["Sn", 0.3943, 0.1251, 0.3998], ["Ge", 0.1276, 0.874, 0.3868], ["Sn", 0.3745, 0.6012, 0.3932], ["Ge", 0.6437, 0.3739, 0.3847], ["Sn", 0.8946, 0.1049, 0.3929], ["Ge", 0.6142, 0.8644, 0.3911], ["Sn", 0.877, 0.6276, 0.392], ["Ge", 0.0041, 0.2456, 0.3454], ["Ge", 0.255, 0.0063, 0.3486], ["Ge", 0.0018, 0.7549, 0.3454], ["Ge", 0.2438, 0.496, 0.3431], ["Ge", 0.5065, 0.251, 0.3473], ["Ge", 0.7443, 0.9913, 0.3487], ["Ge", 0.4978, 0.745, 0.3463], ["Ge", 0.7539, 0.5052, 0.3437], ["Ge", 0.125, 0.125, 0.3038], ["Ge", 0.375, 0.375, 0.3038], ["Ge", 0.125, 0.625, 0.3038], ["Ge", 0.375, 0.875, 0.3038], ["Ge", 0.625, 0.125, 0.3038], ["Ge", 0.875, 0.375, 0.3038], ["Ge", 0.625, 0.625, 0.3038], ["Ge", 0.875, 0.875, 0.3038], ["Ge", 0.0041, 0.9959, 0.2621], ["Ge", 0.2459, 0.2541, 0.2621], ["Ge", 0.0041, 0.4959, 0.2621], ["Ge", 0.2459, 0.7541, 0.2621], ["Ge", 0.5041, 0.9959, 0.2621], ["Ge", 0.7459, 0.2541, 0.2621], ["Ge", 0.5041, 0.4959, 0.2621], ["Ge", 0.7459, 0.7541, 0.2621], ["Ge", 0.125, 0.375, 0.2174], ["Sn", 0.375, 0.125, 0.2174], ["Ge", 0.125, 0.875, 0.2174], ["Sn", 0.375, 0.625, 0.2174], ["Ge", 0.625, 0.375, 0.2174], ["Sn", 0.875, 0.125, 0.2174], ["Ge", 0.625, 0.875, 0.2174], ["Sn", 0.875, 0.625, 0.2174], ["Ge", 0.0041, 0.2541, 0.1728], ["Ge", 0.2459, 0.9959, 0.1728], ["Ge", 0.0041, 0.7541, 0.1728], ["Ge", 0.2459, 0.4959, 0.1728], ["Ge", 0.5041, 0.2541, 0.1728], ["Ge", 0.7459, 0.9959, 0.1728], ["Ge", 0.5041, 0.7541, 0.1728], ["Ge", 0.7459, 0.4959, 0.1728], ["Ge", 0.125, 0.125, 0.131], ["Ge", 0.375, 0.375, 0.131], ["Ge", 0.125, 0.625, 0.131], ["Ge", 0.375, 0.875, 0.131], ["Ge", 0.625, 0.125, 0.131], ["Ge", 0.875, 0.375, 0.131], ["Ge", 0.625, 0.625, 0.131], ["Ge", 0.875, 0.875, 0.131], ["Ge", 0.0056, 0.9979, 0.088], ["Ge", 0.2473, 0.2482, 0.0872], ["Ge", 0.0074, 0.4927, 0.0879], ["Ge", 0.2413, 0.7572, 0.092], ["Ge", 0.5033, 0.0019, 0.0867], ["Ge", 0.7472, 0.2564, 0.0865], ["Ge", 0.5116, 0.4932, 0.0896], ["Ge", 0.7509, 0.7485, 0.0884], ["Ge", 0.1095, 0.3528, 0.0432], ["Sn", 0.3788, 0.1302, 0.0371], ["Ge", 0.109, 0.8509, 0.0451], ["Sn", 0.3694, 0.6223, 0.0516], ["Ge", 0.6418, 0.3954, 0.0405], ["Sn", 0.8857, 0.1368, 0.0396], ["Ge", 0.6277, 0.8719, 0.0459], ["Sn", 0.9181, 0.6638, 0.042], ["Ge", 0.9729, 0.2683, 0.9767], ["Ge", 0.2743, 0.9476, 0.0031], ["Ge", 0.9985, 0.793, 0.9651], ["Ge", 0.2567, 0.4716, 0.0101], ["Ge", 0.488, 0.304, 0.9975], ["Ge", 0.7891, 0.9482, 0.0055], ["Ge", 0.4856, 0.7615, 0.0061], ["Ge", 0.8027, 0.513, 0.9927], ["Si", 0.4357, 0.0937, 0.8617], ["O", 0.746, 0.5479, 0.869], ["O", 0.7449, 0.9058, 0.6882], ["O", 0.785, 0.3344, 0.8101], ["Si", 0.2251, 0.8433, 0.6573], ["O", 0.7023, 0.2281, 0.4623], ["O", 0.7018, 0.0499, 0.5053], ["O", 0.1947, 0.7272, 0.6825], ["P", 0.464, 0.4378, 0.666], ["O", 0.5135, 0.9088, 0.492], ["O", 0.861, 0.815, 0.9931], ["O", 0.622, 0.3766, 0.7624], ["O", 0.1763, 0.72, 0.476], ["O", 0.3449, 0.2977, 0.7452], ["O", 0.5518, 0.5417, 0.9026], ["Si", 0.9404, 0.3724, 0.5786], ["P", 0.9148, 0.9671, 0.7947], ["P", 0.4029, 0.9443, 0.7945], ["P", 0.4037, 0.162, 0.5534], ["P", 0.1252, 0.4543, 0.7467], ["O", 0.5824, 0.6167, 0.443], ["Si", 0.5542, 0.4843, 0.7829], ["Si", 0.7312, 0.5235, 0.5804], ["O", 0.9219, 0.2372, 0.5708], ["O", 0.5128, 0.2048, 0.8709], ["O", 0.1948, 0.4716, 0.9021], ["P", 0.959, 0.1445, 0.5399], ["O", 0.4684, 0.85, 0.82], ["Si", 0.5824, 0.3532, 0.5353], ["O", 0.007, 0.4787, 0.7582], ["O", 0.2073, 0.4246, 0.7833], ["P", 0.17, 0.6952, 0.7275], ["O", 0.1928, 0.0603, 0.7517], ["O", 0.2515, 0.1723, 0.6877], ["O", 0.6911, 0.2578, 0.5343], ["O", 0.89, 0.0892, 0.7964], ["Si", 0.1919, 0.1617, 0.497], ["O", 0.5012, 0.068, 0.5494], ["O", 0.1517, 0.0603, 0.4662], ["Si", 0.1771, 0.1463, 0.8693], ["O", 0.6038, 0.6063, 0.7688], ["O", 0.7626, 0.9964, 0.9537], ["O", 0.7725, 0.821, 0.6186], ["P", 0.8311, 0.8622, 0.6564], ["O", 0.6893, 0.1547, 0.9134], ["P", 0.7467, 0.3233, 0.7689], ["O", 0.9524, 0.5417, 0.896], ["O", 0.6638, 0.8174, 0.7494], ["O", 0.4215, 0.9383, 0.7519], ["O", 0.1375, 0.1099, 0.8252], ["O", 0.9634, 0.6908, 0.4901], ["O", 0.3131, 0.125, 0.5189], ["O", 0.8734, 0.8929, 0.8311], ["O", 0.6652, 0.8533, 0.8597], ["O", 0.8763, 0.183, 0.5029], ["Si", 0.1621, 0.0072, 0.7943], ["Si", 0.527, 0.9338, 0.5388], ["Si", 0.9215, 0.6619, 0.7094], ["O", 0.0043, 0.9503, 0.9512], ["O", 0.3735, 0.4573, 0.5599], ["O", 0.7984, 0.2827, 0.7322], ["O", 0.0642, 0.4215, 0.5628], ["O", 0.3973, 0.4516, 0.4332], ["P", 0.1017, 0.0381, 0.9453], ["O", 0.4864, 0.5047, 0.7025], ["Si", 0.4789, 0.6511, 0.9222], ["O", 0.185, 0.5557, 0.9706], ["O", 0.6787, 0.0394, 0.744], ["O", 0.2194, 0.9797, 0.9528], ["Si", 0.5269, 0.8596, 0.8646], ["O", 0.8562, 0.8116, 0.5445], ["O", 0.8571, 0.9057, 0.7547], ["O", 0.3469, 0.2968, 0.8211], ["O", 0.5277, 0.7776, 0.622], ["O", 0.9385, 0.388, 0.6266], ["Si", 0.5891, 0.2503, 0.9072], ["O", 0.441, 0.0632, 0.8139], ["O", 0.3835, 0.8553, 0.9831], ["Si", 0.2019, 0.0537, 0.7045], ["O", 0.5217, 0.2857, 0.946], ["P", 0.7629, 0.1308, 0.9516], ["O", 0.2635, 0.2922, 0.941], ["O", 0.1035, 0.8864, 0.6362], ["O", 0.5437, 0.3605, 0.6454], ["O", 0.4909, 0.9811, 0.8838], ["O", 0.9429, 0.5508, 0.6824], ["O", 0.778, 0.5459, 0.626], ["O", 0.943, 0.0249, 0.5509], ["Si", 0.7401, 0.7898, 0.5706], ["O", 0.5407, 0.6879, 0.9628], ["O", 0.0653, 0.0988, 0.6168], ["O", 0.3083, 0.8106, 0.6211], ["O", 0.0662, 0.0325, 0.6891], ["O", 0.1161, 0.6288, 0.5384], ["O", 0.3891, 0.6662, 0.5753], ["O", 0.0349, 0.709, 0.7321], ["O", 0.2707, 0.9467, 0.6846], ["Si", 0.8801, 0.8082, 0.4972], ["Si", 0.7107, 0.6926, 0.7667], ["O", 0.6589, 0.3632, 0.8889], ["O", 0.1619, 0.6891, 0.9102], ["O", 0.0975, 0.0708, 0.9003], ["O", 0.3458, 0.8708, 0.4405], ["O", 0.6205, 0.4442, 0.5696], ["P", 0.6318, 0.4825, 0.873], ["O", 0.0821, 0.5223, 0.4729], ["O", 0.7665, 0.7086, 0.8101], ["O", 0.19, 0.56, 0.7254], ["O", 0.2727, 0.9325, 0.8096], ["O", 0.9072, 0.9667, 0.6449], ["Si", 0.7846, 0.7946, 0.8474], ["O", 0.3073, 0.1095, 0.8776], ["O", 0.0439, 0.9288, 0.7901], ["O", 0.0508, 0.3494, 0.9388], ["O", 0.6429, 0.8784, 0.5569], ["O", 0.7076, 0.655, 0.5649], ["P", 0.356, 0.5406, 0.5918], ["O", 0.0816, 0.1847, 0.5265], ["O", 0.4207, 0.8666, 0.5622], ["O", 0.218, 0.2833, 0.4746], ["O", 0.3362, 0.3766, 0.6697], ["O", 0.4689, 0.2696, 0.5354], ["O", 0.5762, 0.4795, 0.8321], ["Si", 0.102, 0.5478, 0.5788], ["O", 0.1476, 0.357, 0.7155], ["P", 0.2171, 0.5871, 0.927], ["O", 0.7123, 0.1804, 0.989], ["O", 0.418, 0.538, 0.6321], ["O", 0.4156, 0.4713, 0.7809], ["O", 0.9532, 0.9095, 0.4764], ["O", 0.8669, 0.3849, 0.9785], ["Si", 0.2744, 0.301, 0.7026], ["O", 0.8897, 0.3793, 0.4481], ["P", 0.7373, 0.1705, 0.5026], ["O", 0.7592, 0.7769, 0.476], ["P", 0.332, 0.3652, 0.7852], ["P", 0.8419, 0.5973, 0.9015], ["O", 0.884, 0.178, 0.9415], ["O", 0.3497, 0.1753, 0.592], ["O", 0.8379, 0.7283, 0.8863], ["P", 0.7299, 0.9283, 0.7366], ["O", 0.8409, 0.4554, 0.5591], ["O", 0.7779, 0.5903, 0.9416], ["O", 0.2343, 0.7578, 0.7573], ["O", 0.2225, 0.556, 0.6026], ["P", 0.1693, 0.3438, 0.918], ["O", 0.4809, 0.7512, 0.8893], ["O", 0.3913, 0.4221, 0.9913], ["O", 0.0898, 0.1411, 0.9727], ["P", 0.0417, 0.0056, 0.6441], ["O", 0.9023, 0.7656, 0.6747], ["O", 0.0002, 0.5965, 0.6076], ["O", 0.5774, 0.4249, 0.4939], ["O", 0.3528, 0.5961, 0.9269], ["Si", 0.9124, 0.5215, 0.6371], ["P", 0.0854, 0.6399, 0.494], ["O", 0.8085, 0.6503, 0.7358], ["O", 0.1485, 0.2816, 0.8765], ["P", 0.4227, 0.7815, 0.5982]]}, "structure_after_r2scan": {"lattice_angstrom": [[11.592, 0.0, 0.0], [0.0, 11.592, 0.0], [0.0, 0.0, 33.542]], "sites_fractional": [["Ge", 0.0322, 0.9882, 0.4397], ["Ge", 0.2723, 0.3023, 0.4328], ["Ge", 0.9838, 0.4651, 0.4289], ["Ge", 0.2521, 0.7545, 0.4274], ["Ge", 0.4649, 0.9457, 0.4393], ["Ge", 0.7779, 0.2786, 0.4245], ["Ge", 0.5306, 0.491, 0.4414], ["Ge", 0.7072, 0.7226, 0.4319], ["Ge", 0.126, 0.3691, 0.3856], ["Sn", 0.3789, 0.1261, 0.3997], ["Ge", 0.1248, 0.8704, 0.3871], ["Sn", 0.3823, 0.6004, 0.3951], ["Ge", 0.6291, 0.3797, 0.3878], ["Sn", 0.8887, 0.1097, 0.3937], ["Ge", 0.6055, 0.8617, 0.3898], ["Sn", 0.8727, 0.6276, 0.3915], ["Ge", 0.0015, 0.2457, 0.3447], ["Ge", 0.2509, 0.0029, 0.3478], ["Ge", 0.0008, 0.7527, 0.3447], ["Ge", 0.2452, 0.4978, 0.3447], ["Ge", 0.5031, 0.2493, 0.3477], ["Ge", 0.7418, 0.9899, 0.3486], ["Ge", 0.4914, 0.743, 0.3449], ["Ge", 0.7483, 0.4996, 0.3442], ["Ge", 0.125, 0.125, 0.3038], ["Ge", 0.375, 0.375, 0.3038], ["Ge", 0.125, 0.625, 0.3038], ["Ge", 0.375, 0.875, 0.3038], ["Ge", 0.625, 0.125, 0.3038], ["Ge", 0.875, 0.375, 0.3038], ["Ge", 0.625, 0.625, 0.3038], ["Ge", 0.875, 0.875, 0.3038], ["Ge", 0.0041, 0.9959, 0.2621], ["Ge", 0.2459, 0.2541, 0.2621], ["Ge", 0.0041, 0.4959, 0.2621], ["Ge", 0.2459, 0.7541, 0.2621], ["Ge", 0.5041, 0.9959, 0.2621], ["Ge", 0.7459, 0.2541, 0.2621], ["Ge", 0.5041, 0.4959, 0.2621], ["Ge", 0.7459, 0.7541, 0.2621], ["Ge", 0.125, 0.375, 0.2174], ["Sn", 0.375, 0.125, 0.2174], ["Ge", 0.125, 0.875, 0.2174], ["Sn", 0.375, 0.625, 0.2174], ["Ge", 0.625, 0.375, 0.2174], ["Sn", 0.875, 0.125, 0.2174], ["Ge", 0.625, 0.875, 0.2174], ["Sn", 0.875, 0.625, 0.2174], ["Ge", 0.0041, 0.2541, 0.1728], ["Ge", 0.2459, 0.9959, 0.1728], ["Ge", 0.0041, 0.7541, 0.1728], ["Ge", 0.2459, 0.4959, 0.1728], ["Ge", 0.5041, 0.2541, 0.1728], ["Ge", 0.7459, 0.9959, 0.1728], ["Ge", 0.5041, 0.7541, 0.1728], ["Ge", 0.7459, 0.4959, 0.1728], ["Ge", 0.125, 0.125, 0.131], ["Ge", 0.375, 0.375, 0.131], ["Ge", 0.125, 0.625, 0.131], ["Ge", 0.375, 0.875, 0.131], ["Ge", 0.625, 0.125, 0.131], ["Ge", 0.875, 0.375, 0.131], ["Ge", 0.625, 0.625, 0.131], ["Ge", 0.875, 0.875, 0.131], ["Ge", 0.0058, 0.9982, 0.0885], ["Ge", 0.2429, 0.2508, 0.0872], ["Ge", 0.0107, 0.4923, 0.0877], ["Ge", 0.2415, 0.758, 0.0923], ["Ge", 0.5018, 0.0004, 0.0872], ["Ge", 0.7461, 0.2551, 0.0869], ["Ge", 0.5086, 0.4947, 0.0902], ["Ge", 0.7468, 0.752, 0.0891], ["Ge", 0.1034, 0.3518, 0.0415], ["Sn", 0.3732, 0.1268, 0.0381], ["Ge", 0.1017, 0.8465, 0.0469], ["Sn", 0.3649, 0.6205, 0.0518], ["Ge", 0.6346, 0.392, 0.042], ["Sn", 0.8813, 0.1298, 0.0416], ["Ge", 0.6192, 0.868, 0.0453], ["Sn", 0.9139, 0.667, 0.0446], ["Ge", 0.954, 0.2698, 0.9821], ["Ge", 0.26, 0.9483, 0.0041], ["Ge", 0.9941, 0.798, 0.9673], ["Ge", 0.256, 0.469, 0.0114], ["Ge", 0.4872, 0.297, 0.9983], ["Ge", 0.7792, 0.9488, 0.007], ["Ge", 0.4732, 0.7596, 0.0056], ["Ge", 0.7863, 0.5182, 0.9985], ["Si", 0.4075, 0.0994, 0.8621], ["O", 0.7592, 0.5299, 0.8721], ["O", 0.7235, 0.9127, 0.6862], ["O", 0.7972, 0.3536, 0.806], ["Si", 0.2143, 0.8587, 0.6521], ["O", 0.6841, 0.2064, 0.4621], ["O", 0.6646, 0.0611, 0.5176], ["O", 0.1939, 0.7351, 0.6745], ["P", 0.4462, 0.4465, 0.6611], ["O", 0.5141, 0.9356, 0.4884], ["O", 0.8565, 0.8161, 0.9953], ["O", 0.6218, 0.364, 0.762], ["O", 0.1692, 0.7128, 0.4739], ["O", 0.3378, 0.3047, 0.7411], ["O", 0.5577, 0.5559, 0.8976], ["Si", 0.9218, 0.3799, 0.5774], ["P", 0.8793, 0.9729, 0.7959], ["P", 0.3679, 0.9516, 0.7941], ["P", 0.3833, 0.1732, 0.555], ["P", 0.1208, 0.4641, 0.74], ["O", 0.6323, 0.609, 0.4551], ["Si", 0.5576, 0.4771, 0.7806], ["Si", 0.7108, 0.5318, 0.5771], ["O", 0.9078, 0.2453, 0.5693], ["O", 0.4936, 0.2043, 0.8705], ["O", 0.1636, 0.4835, 0.9037], ["P", 0.9336, 0.139, 0.5427], ["O", 0.4296, 0.8549, 0.8193], ["Si", 0.5591, 0.3657, 0.531], ["O", 0.0047, 0.4908, 0.7533], ["O", 0.2095, 0.4481, 0.7757], ["P", 0.1689, 0.6984, 0.7188], ["O", 0.1643, 0.0735, 0.7517], ["O", 0.2402, 0.1725, 0.6869], ["O", 0.6734, 0.2745, 0.5323], ["O", 0.8441, 0.091, 0.8026], ["Si", 0.1724, 0.157, 0.4978], ["O", 0.4791, 0.079, 0.5542], ["O", 0.1503, 0.0578, 0.4644], ["Si", 0.1496, 0.157, 0.8707], ["O", 0.6044, 0.5928, 0.7607], ["O", 0.748, 0.9975, 0.9556], ["O", 0.7619, 0.8255, 0.6173], ["P", 0.8141, 0.8703, 0.6553], ["O", 0.6714, 0.1523, 0.9137], ["P", 0.7507, 0.3205, 0.7673], ["O", 0.948, 0.5973, 0.9033], ["O", 0.6449, 0.8129, 0.746], ["O", 0.3883, 0.95, 0.7516], ["O", 0.1085, 0.1227, 0.8264], ["O", 0.9544, 0.7012, 0.4846], ["O", 0.2938, 0.1317, 0.5212], ["O", 0.8459, 0.8847, 0.8296], ["O", 0.6306, 0.8703, 0.856], ["O", 0.8498, 0.1703, 0.5053], ["Si", 0.13, 0.0223, 0.7943], ["Si", 0.537, 0.962, 0.5347], ["Si", 0.9129, 0.6708, 0.7083], ["O", 0.9896, 0.9546, 0.9539], ["O", 0.3468, 0.4744, 0.5583], ["O", 0.7968, 0.2649, 0.7321], ["O", 0.0461, 0.4307, 0.5631], ["O", 0.3641, 0.4214, 0.4382], ["P", 0.0867, 0.0422, 0.9466], ["O", 0.4638, 0.5027, 0.7002], ["Si", 0.4675, 0.649, 0.9192], ["O", 0.1912, 0.5609, 0.9722], ["O", 0.6406, 0.0353, 0.7428], ["O", 0.2044, 0.9831, 0.9537], ["Si", 0.4925, 0.8646, 0.8631], ["O", 0.8533, 0.8117, 0.5433], ["O", 0.8284, 0.9175, 0.7542], ["O", 0.3167, 0.2997, 0.8169], ["O", 0.5081, 0.7883, 0.6208], ["O", 0.9162, 0.3962, 0.6256], ["Si", 0.5724, 0.2489, 0.9065], ["O", 0.4078, 0.0682, 0.8145], ["O", 0.3703, 0.8576, 0.9852], ["Si", 0.1823, 0.0591, 0.7047], ["O", 0.5069, 0.2877, 0.9452], ["P", 0.742, 0.1323, 0.9532], ["O", 0.2394, 0.3125, 0.9441], ["O", 0.0862, 0.8986, 0.6346], ["O", 0.5332, 0.3794, 0.6396], ["O", 0.4532, 0.9828, 0.8841], ["O", 0.9137, 0.5586, 0.6811], ["O", 0.7531, 0.5513, 0.6236], ["O", 0.9031, 0.0288, 0.5601], ["Si", 0.7339, 0.7974, 0.5681], ["O", 0.5222, 0.6899, 0.9603], ["O", 0.0471, 0.1126, 0.6175], ["O", 0.2973, 0.8487, 0.6144], ["O", 0.0476, 0.041, 0.6887], ["O", 0.0913, 0.6389, 0.5372], ["O", 0.3644, 0.684, 0.5745], ["O", 0.035, 0.7177, 0.7247], ["O", 0.2497, 0.9512, 0.6853], ["Si", 0.8796, 0.8202, 0.496], ["Si", 0.6977, 0.6931, 0.7651], ["O", 0.6415, 0.3607, 0.887], ["O", 0.1778, 0.7036, 0.9146], ["O", 0.0776, 0.0737, 0.9016], ["O", 0.3376, 0.864, 0.4478], ["O", 0.5974, 0.4601, 0.5644], ["P", 0.6351, 0.4828, 0.8714], ["O", 0.062, 0.5202, 0.4744], ["O", 0.7229, 0.7072, 0.812], ["O", 0.1791, 0.5627, 0.7135], ["O", 0.2367, 0.9403, 0.8085], ["O", 0.8893, 0.9767, 0.6457], ["Si", 0.7461, 0.7993, 0.8472], ["O", 0.2816, 0.1262, 0.8783], ["O", 0.0106, 0.9463, 0.7901], ["O", 0.0241, 0.3582, 0.9423], ["O", 0.6395, 0.889, 0.5565], ["O", 0.696, 0.6646, 0.5625], ["P", 0.3316, 0.5586, 0.59], ["O", 0.0569, 0.1585, 0.5264], ["O", 0.4263, 0.875, 0.5555], ["O", 0.1844, 0.281, 0.4767], ["O", 0.3248, 0.3731, 0.6639], ["O", 0.4487, 0.2795, 0.5362], ["O", 0.5899, 0.4858, 0.8288], ["Si", 0.0794, 0.5596, 0.5777], ["O", 0.1394, 0.3586, 0.7123], ["P", 0.2158, 0.5902, 0.928], ["O", 0.6819, 0.1791, 0.9891], ["O", 0.3945, 0.5493, 0.6305], ["O", 0.4199, 0.4637, 0.7815], ["O", 0.9597, 0.926, 0.4819], ["O", 0.849, 0.3859, 0.988], ["Si", 0.2658, 0.3027, 0.6986], ["O", 0.8764, 0.3731, 0.4503], ["P", 0.712, 0.1739, 0.5053], ["O", 0.761, 0.8103, 0.4719], ["P", 0.3223, 0.3703, 0.7812], ["P", 0.824, 0.6123, 0.9057], ["O", 0.8616, 0.185, 0.9449], ["O", 0.3275, 0.1929, 0.5931], ["O", 0.7828, 0.7351, 0.8884], ["P", 0.7019, 0.9303, 0.7343], ["O", 0.8211, 0.4603, 0.5578], ["O", 0.7594, 0.5894, 0.9445], ["O", 0.2362, 0.7494, 0.7505], ["O", 0.1988, 0.573, 0.6022], ["P", 0.1412, 0.3562, 0.9209], ["O", 0.4565, 0.7519, 0.8875], ["O", 0.3925, 0.4175, 0.9958], ["O", 0.077, 0.146, 0.9734], ["P", 0.0235, 0.0164, 0.6435], ["O", 0.8839, 0.7763, 0.6755], ["O", 0.9767, 0.606, 0.607], ["O", 0.5528, 0.4208, 0.4878], ["O", 0.351, 0.5731, 0.9221], ["Si", 0.887, 0.5295, 0.6352], ["P", 0.0718, 0.6418, 0.4915], ["O", 0.8151, 0.6663, 0.7414], ["O", 0.1198, 0.2903, 0.8802], ["P", 0.4121, 0.802, 0.5931]]}, "definitions": "The barrier for holes is the channel's valence edge less the insulator's, and that for electrons is the insulator's conduction edge less the channel's. By our own rule, the glass's valence edge passes over one filled level for every 20 anions, which in oxides usually puts it 0.2 to 0.7 eV under the highest, and with nitrogen can put it further. Its conduction edge passes over up to as many empty levels that are spread over fewer than ten atoms.", "notes_on_the_results": {"caveats": ["The channel has next to no gap in this calculation, and any that the real one has would lower the barrier for electrons."], "why_null": "Most of this design's stacks have no gap, so charge can cross their interfaces and pin the line-up. The mean barriers are left null, as are those of each stack with no gap."}, "run_times": ["r²SCAN and HSE06 on the channel's crystal in our DFT code (8 atoms): 55 s on 16 vCPUs (Intel Xeon).", "melt, quench and vibrations of the glass with PET-MAD, 6 runs (117 atoms): 1,514 to 3,008 s each on 4 vCPUs (AMD EPYC, Intel Xeon).", "r²SCAN relaxation of the glass in our DFT code, 6 runs (117 atoms): 183 to 1,057 s each on 16 vCPUs (AMD EPYC).", "levels of the glass in our DFT code, once with HSE06 and twice with dielectric-dependent PBE0, 6 runs (117 atoms): 254 to 480 s each on 16 vCPUs (AMD EPYC).", "melt and quench of the insulator on the channel with PET-MAD, 10 runs (247 atoms): 591 to 1,438 s each on 16 vCPUs (AMD EPYC, Intel Xeon).", "r²SCAN relaxation of the stack in our DFT code, 10 runs (247 atoms): 266 to 717 s each on 16 vCPUs (AMD EPYC, Intel Xeon)."]}